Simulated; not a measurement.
{"formula": "Co5Ni6Pd", "space_group": "Cmmm", "property": "magnetic ground state among collinear orders", "method": {"name": "r²SCAN", "program": "dft", "known_error": "On metals of V to Ni other than oxides and halides in our tests, it told rightly whether a magnet has a net moment or is an antiferromagnet in 82 of 96, made strong magnets' net moments 14% too large on average, and gave moments to 13 of 22 that have no magnetic order. Its competing phases and elements may have used any of our builds. Put on one zero, their energies agreed within 0.13 meV per atom in nine of ten, but about one magnetic run in fifty ended in another state."}, "notes": ["The moments are spins alone, and a site's is that within a sphere whose radius is about 0.4 of its atom's shortest bond.", "A label such as Co1 counts that element's sites, in the structure's order.", "Moments that are too large can reverse the polarisation's sign, as they do in iron.", "r²SCAN puts the magnetic metals Cr, Fe and Co too low in energy beside many of their compounds, so one that has been made can seem unstable, most of all where that element is among its competing phases.", "In our tests r²SCAN made most magnetic metals' net moments too large, a few by over half. A weak moment can be several times too large, and even a large one may not be real."], "caution": "Some of these results are doubtful; see the notes after them.", "values": {"magnetic_order": "ferromagnetic", "kind_of_order_is_decided_in_this_method": true, "net_moment_μB_per_formula_unit": 14.13, "magnetisation_T": 1.25, "site_moments_μB": {"Co1": 1.99, "Co2": 2.01, "Co3": 2.07, "Ni1": 0.8, "Ni2": 0.8, "Pd": 0.26}, "spin_polarisation_at_fermi_level_percent": -61, "list_of_orders": [{"order": "parallel spins", "energy_meV_per_magnetic_atom": 0}, {"order": "spins opposed in none of the Co3–Co3 pairs at 2.32 Å, all of the Co3–Ni2 pairs at 2.44 Å, none of the Co2–Ni1 pairs at 2.46 Å and none of the Co1–Co2 pairs at 2.46 Å (0.5 μB on Ni)", "energy_meV_per_magnetic_atom": 96}, {"order": "spins opposed in none of the Co3–Co3 pairs at 2.32 Å, none of the Co3–Ni2 pairs at 2.44 Å, none of the Co2–Ni1 pairs at 2.46 Å and all of the Co1–Co2 pairs at 2.46 Å", "energy_meV_per_magnetic_atom": 97}, {"order": "spins opposed in all of the Co3–Co3 pairs at 2.32 Å, all of the Co3–Ni2 pairs at 2.44 Å, none of the Co2–Ni1 pairs at 2.46 Å and none of the Co1–Co2 pairs at 2.46 Å (0.6 μB on Ni)", "energy_meV_per_magnetic_atom": 150}]}, "structure": {"cell": {"a": 3.518, "b": 10.4, "c": 7.229}, "sites": [["Co", "2a", 0, 0, 0], ["Co", "4i", 0, 0.3343, 0], ["Co", "4j", 0, 0.3229, 0.5], ["Ni", "4l", 0, 0.5, 0.2425], ["Ni", "8n", 0, 0.1691, 0.2436], ["Pd", "2d", 0, 0, 0.5]], "relaxed_in": "r²SCAN", "starting_structure": "a calculated one from the Alexandria database"}, "ground_state": {"method": "r²SCAN", "program": "dft", "energy_above_hull_meV_per_atom": 33}, "notes_on_the_results": {"notes": ["By their coarse meshes of k-points, the list's energies can be several meV off.", "The polarisation is averaged over about 0.1 eV, and is negative since it favours the minority spin.", "This is the lowest state found from 37 collinear starts. The list's distances and energies, per Co or Ni atom, are from rougher runs with fewer k-points, on the structure relaxed from parallel spins. With the two compared states relaxed and with the full k-points, the best other state lies 92 meV per Co or Ni atom higher. The list leaves out further states, from +103 up."]}}